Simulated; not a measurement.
{"formula": "Ba2MoO3F4", "space_group": "Cc", "property": "Seebeck coefficient against doping and temperature", "of": {"carriers": "electrons"}, "method": {"name": "Boltzmann equation at a constant relaxation time, on HSE06's bands with spin–orbit coupling, as our own script fitted them to its levels and r²SCAN's", "program": "The DFT code and BoltzTraP2 26.3.1", "known_error": "In our only tests with gaps over 1 eV in r²SCAN, on three oxides and TiCoSb, whose gaps reach 2.2 eV, it fell short of all 14 measured coefficients, typically by a third."}, "notes": ["BoltzTraP2 interpolated the bands from 163 k-points that symmetry leaves distinct, and misses further points near the edges by about 1 meV.", "Each mass is that of one parabolic band with as many electrons and the same conductivity or Seebeck coefficient.", "While one sign of carrier conducts, the coefficient depends on how the relaxation time changes with energy, and not on its length. The second set of values has scattering in proportion to the density of states, which in doped crystals missed measurements by more, nearly always falling short, and sometimes had the wrong sign.", "Doping only moves the Fermi level in the static crystal's bands, which is crude at 10²¹ per cm³. Phonon drag and polarons are left out, and whether the crystal can be so doped or so heated isn't calculated.", "The remaining notes are on the crystal's structure and ground state.", "In a wide-gap oxide of Ti, V, Nb, Ta, Mo or W, the gap in r²SCAN is typically 0 to 15% below the measured edge of absorption, by our tests."], "caution": "Some of these results are doubtful; see the notes after them.", "values": {"net_doping_per_cm3": [1e+18, 1e+19, 1e+20, 1e+21], "seebeck_coefficient_microvolt_per_K": {"300 K": [-692, -494, -296, -103], "600 K": [-754, -555, -357, -162], "900 K": [-790, -591, -393, -196]}, "seebeck_coefficient_with_scattering_by_density_of_states_microvolt_per_K": {"300 K": [-670, -472, -281, -116], "600 K": [-746, -548, -350, -153], "900 K": [-780, -582, -384, -186]}, "seebeck_coefficient_by_axis_microvolt_per_K": {"best conducting": {"300 K": [-696, -498, -300, -106], "600 K": [-756, -558, -360, -164], "900 K": [-792, -593, -395, -198]}, "second": {"300 K": [-645, -446, -248, -43], "600 K": [-696, -498, -299, -104], "900 K": [-733, -534, -336, -141]}, "third": {"300 K": [-644, -446, -248, -45], "600 K": [-698, -500, -301, -108], "900 K": [-740, -541, -343, -152]}}, "conductivity_over_relaxation_time_1e18_per_ohm_m_s": {"300 K": [0.011, 0.11, 1.1, 10], "600 K": [0.01, 0.1, 1.0, 9.5], "900 K": [0.0092, 0.092, 0.92, 8.8]}, "conductivity_over_relaxation_time_by_axis_1e18_per_ohm_m_s": {"best conducting": {"300 K": [0.031, 0.31, 3.0, 29], "600 K": [0.028, 0.28, 2.8, 27], "900 K": [0.027, 0.27, 2.6, 26]}, "second": {"300 K": [0.0013, 0.013, 0.13, 0.76], "600 K": [0.00079, 0.0078, 0.076, 0.55], "900 K": [0.00055, 0.0055, 0.054, 0.43]}, "third": {"300 K": [0.0013, 0.013, 0.12, 0.72], "600 K": [0.00075, 0.0074, 0.072, 0.52], "900 K": [0.00053, 0.0053, 0.052, 0.42]}}, "fermi_level_above_the_conduction_band_bottom_eV": {"300 K": [-0.15, -0.09, -0.02, 0.06], "600 K": [-0.34, -0.22, -0.1, 0.04], "900 K": [-0.55, -0.38, -0.19, 0.01]}, "conductivity_mass_in_electron_masses": {"300 K": [2.5, 2.5, 2.6, 2.8], "600 K": [2.8, 2.8, 2.8, 3.0], "900 K": [3.1, 3.1, 3.1, 3.2]}, "seebeck_mass_in_electron_masses": {"300 K": [4.7, 4.7, 4.6, 3.7], "600 K": [3.7, 3.7, 3.7, 3.4], "900 K": [3.3, 3.3, 3.3, 3.1]}, "highest_power_factor_over_relaxation_time_1e10_W_per_m_K2_s": {"300 K": 14, "600 K": 25, "900 K": 34}, "doping_at_that_power_factor_per_cm3": {"300 K": 4e+20, "600 K": 9e+20, "900 K": 1e+21}, "seebeck_coefficient_at_that_power_factor_microvolt_per_K": {"300 K": -174, "600 K": -171, "900 K": -196}, "gap_of_these_bands_eV": 4.68}, "structure": {"cell": {"a": 11.421, "b": 9.428, "c": 7.198, "beta": 126.12}, "sites": [["Ba", "4a", 0, 0.1163, 0], ["Ba", "4a", 0.2072, 0.3214, 0.6803], ["Mo", "4a", 0.3839, 0.0343, 0.5581], ["O", "4a", 0.0587, 0.4085, 0.1787], ["O", "4a", 0.2834, 0.1823, 0.394], ["O", "4a", 0.3688, 0.061, 0.795], ["F", "4a", 0.0011, 0.1519, 0.3771], ["F", "4a", 0.1858, 0.0817, 0.8896], ["F", "4a", 0.3176, 0.464, 0.059], ["F", "4a", 0.4613, 0.1675, 0.1899]], "relaxed_in": "r²SCAN", "starting_structure": "a calculated one from the Materials Project"}, "ground_state": {"method": "r²SCAN", "program": "dft", "energy_above_hull_meV_per_atom": 0, "magnetic_order": "none"}, "notes_on_the_results": {"notes": ["The bands are r²SCAN's, corrected by a fit to HSE06's own levels at 49 k-points. Near the edges the fit misses a point that is left out of it by about 11 meV, on average.", "The bands have a gap of 4.68 eV, against a gap of 3.63 eV in r²SCAN with spin–orbit coupling.", "Within 0.3 eV of their bottom, the conduction bands have minima at the zone-boundary point k = (0, 1, 0) (one valley) and at the zone-boundary point k = (0, 1, 0) (one valley, 0.19 eV higher). Here k is in the reciprocal axes of the conventional cell. Near the valence band's top the fit misses one of HSE06's own levels by 37 meV. Valleys with a barrier of under 15 meV between them count as one.", "The values without an axis are for grains of all orientations side by side. In so low a symmetry the axes are the conductivity's principal ones, which are found anew at each doping and temperature. It can conduct under 5% as well along the second and along the third as it does at best, so the coefficient there is of little use.", "The highest power factor is sought among the dopings of 10¹⁷ to 10²¹ per cm³ that give the coefficient the carriers' own sign, and leave the Fermi level within 0.5 eV of the gap. At 900 K it is still rising at one of those limits."]}, "run_times": {"this_property": ["r²SCAN+SOC single point with band energies, 5 runs (20 atoms, 32 k-points): from 21 s (bands at 7 k-points) to 1.7 min (bands at 72 k-points) on 16 vCPUs, summing to 4.5 min.", "Gaussian-process model of a hybrid's correction to the bands, 4 runs: 2 to 3 s each on 4 vCPUs (AMD EPYC), summing to 10 s.", "HSE06+SOC single point with band energies, 4 runs (20 atoms, 16 k-points, light settings): from 2.4 min (bands at 12 k-points) to 3.9 min (bands at 9 k-points) on 32 vCPUs (Intel Xeon), summing to 12 min.", "BoltzTraP2, band interpolation and Boltzmann transport (20 atoms, 46 bands, 163 irreducible k-points): 10 s on 4 vCPUs (AMD EPYC).", "BoltzTraP2, band interpolation and search for valleys (20 atoms, 46 bands, 163 irreducible k-points): 3 s on 4 vCPUs (AMD EPYC).", "Together these used 7.9 vCPU-hours."]}}